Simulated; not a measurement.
{"formula": "Cs2PbCoBr6", "space_group": "C2/m", "property": "refractive index and optical absorption", "method": {"name": "r²SCAN+U+rVV10 by independent particles, moved to HSE06's gap, without excitons, local fields, phonons or spin–orbit coupling", "program": "dft", "known_error": "We have no test on magnets, and in our tests on 54 other crystals with direct gaps over 1.2 eV, it missed the refractive index measured below the gap by 3% on average."}, "notes": ["In a magnet one shift for all transitions is crude, and those within an ion's own shell, which colour many such crystals, are missing. If p, d or f levels of Pb form a band edge, spin–orbit coupling mixes them, which can brighten a weak or forbidden transition, though not one that parity forbids, and can shrink the spread between polarisations.", "The onsets share the error of HSE06's gap. In our tests on 44 magnetic insulators of 3d metals, HSE06 missed the measured gap, mostly an edge of absorption, by 0.7 eV on average, and was usually too wide.", "The remaining notes are on the crystal's structure and ground state.", "In our tests on five chlorides and bromides, the gap in r²SCAN with a U was up to 1.5 eV too narrow.", "r²SCAN+U+rVV10 can choose the wrong magnetic order, or give one to a crystal that really has none.", "With a U, an order of the d orbitals can distort a crystal far more than it really does."], "values": {"refractive_index_at_long_wavelengths": 1.9, "electronic_permittivity": 3.62, "refractive_index_at_589_nm": 1.96, "refractive_index_at_589_nm_by_polarisation": {"at 10° from b": 1.93, "at 15° from a": 1.93, "at 5° from c": 2.01}, "birefringence_at_long_wavelengths": 0.069, "birefringence_at_589_nm": 0.077, "abbe_number": 23, "onset_of_direct_absorption_at_1_per_μm_eV": 4.01, "onset_above_band_gap_eV": 0.73, "onset_of_direct_absorption_at_10_per_μm_eV": 4.6, "direct_absorption_at_589_nm_per_μm": 0, "efficiency_of_an_ideal_solar_cell_0.5_μm_thick_by_direct_absorption_percent": 0.4}, "structure": {"cell": {"a": 13.145, "b": 7.625, "c": 7.029, "beta": 95.8}, "sites": [["Cs", "4i", 0.3292, 0, 0.2628], ["Pb", "2a", 0, 0, 0], ["Co", "2c", 0, 0, 0.5], ["Br", "4i", 0.1696, 0, 0.7503], ["Br", "8j", 0.0817, 0.2474, 0.3048]], "relaxed_in": "r²SCAN+U+rVV10 (U = 2.3 eV on Co)", "starting_structure": "a calculated one from the Alexandria database"}, "ground_state": {"method": "r²SCAN+U+rVV10", "program": "dft", "energy_above_hull_meV_per_atom": 40, "magnetic_order": "antiferromagnetic"}, "notes_on_the_results": {"notes": ["Every transition is moved up by 0.82 eV, which makes the least direct gap 3.29 eV, as in HSE06. That is also its band gap, to within 0.02 eV.", "The transition across r²SCAN+U+rVV10's least direct gap is forbidden or nearly so: its Kane energy 2|p|²/m is under 0.01 eV. The first transition at that point whose mean Kane energy is 1 eV or more lies 1.75 eV higher.", "Direct absorption that is under 1 per μm, but can still matter in a thick piece, begins at the least direct gap of 3.29 eV.", "Some polarisation reaches 1 per μm at 3.93 eV, and at 4.16 eV all of them do, a spread of 0.23 eV. The first polarisation lies at 26° from a and the last at 43° from c, 79° apart.", "Up to 10 eV, the mean ε₂, smoothed by 0.1 eV, has peaks of 2.5 at 5.2 eV, 7.7 at 6.3 eV and 4.2 at 9.1 eV.", "The remaining notes are on the crystal's structure and ground state.", "The crystal's relaxation began in space group P-3m1 with 10 atoms in the primitive cell, and didn't keep that symmetry.", "The spins lie 7.0 Å or more apart and hardly couple, so they would be paramagnetic at all but the lowest temperatures."]}, "run_times": {"this_property": ["HSE06 single point with band energies (20 atoms, 12 k-points, bands at 8 k-points, spin-polarised): 44 s on 32 vCPUs (AMD EPYC).", "r²SCAN+U+rVV10 single point with independent-particle optics (20 atoms, 72 k-points, 220 bands, k·p interpolation between the k-points, spin-polarised): 2.0 min on 16 vCPUs (AMD EPYC).", "r²SCAN+U+rVV10 single point with independent-particle optics (20 atoms, 72 k-points, 1 k-point for the optics, 51 empty bands, spin-polarised): 2.5 min on 16 vCPUs (AMD EPYC).", "Together these used 96 vCPU-minutes."]}}